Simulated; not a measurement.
{"formula": "SrH2BrF8", "space_group": "P-1", "property": "relaxed structure and formation energy", "method": {"name": "r²SCAN", "program": "dft", "known_error": "On oxides and halides in our tests, it missed measured formation enthalpies by 0.07 eV per atom and volumes by 1% on average. Its competing phases and elements may have used any of our builds. Put on one zero, their energies agreed within 0.13 meV per atom in nine of ten, but about one magnetic run in fifty ended in another state."}, "notes": ["The hull is built from a list of measured and predicted phases of these elements, in the same method. Most of those were relaxed by a learned potential and then loosely by DFT, which in a few left the potential's cell as it was.", "A label such as F1 counts that element's sites, in the structure's order.", "Our list of phases has no other structure of this formula, so none was compared.", "Its gap is called direct or indirect in the zone of the magnetic cell, which is twice as large as the crystal's primitive cell and folds its bands.", "r²SCAN can choose the wrong magnetic order, or give one to a crystal that really has none."], "caution": "Some of these results are doubtful; see the notes after them.", "structure": {"cell": {"a": 4.342, "b": 5.907, "c": 6.728, "alpha": 77.71, "beta": 96.63, "gamma": 106.53}, "sites": [["Sr", "1a", 0, 0, 0], ["H", "2i", 0.3169, 0.6341, 0.8861], ["Br", "1g", 0, -0.5, 0.5], ["F", "2i", 0.2376, 0.3576, 0.3796], ["F", "2i", 0.2178, 0.4306, 0.8677], ["F", "2i", 0.2212, 0.8082, 0.3722], ["F", "2i", 0.3947, 0.825, 0.8923]], "relaxed_in": "r²SCAN", "before_relaxation": {"source": "a calculated one from the Alexandria database", "space_group": "P-1", "cell": {"a": 3.945, "b": 5.249, "c": 8.869, "alpha": 91.2, "beta": 90.26, "gamma": 103.55}, "sites": [["Sr", "1a", 0, 0, 0], ["H", "2i", 0.3122, 0.5302, 0.8503], ["Br", "1b", 0, 0, 0.5], ["F", "2i", 0.0788, 0.176, 0.3193], ["F", "2i", 0.2096, 0.337, 0.8098], ["F", "2i", 0.2822, 0.7763, 0.4387], ["F", "2i", 0.4174, 0.757, 0.9103]]}}, "values": {"formation_energy_eV_per_atom": -1.943, "energy_above_hull_meV_per_atom": 95, "cohesive_energy_eV_per_atom": 3.18, "band_gap_eV": 1.0, "gap_is_direct": false, "least_direct_gap_eV": 1.04, "density_g_per_cm3": 3.31, "volume_Å3_per_atom": 13.44, "magnetic_order": "antiferromagnetic", "kind_of_order_is_decided_in_this_method": true, "net_moment_μB_per_formula_unit": 0.0, "dimensions_of_bonding": 3, "is_polar": false, "nearest_neighbours_Å": {"H–F": 1.09, "Br–F": 1.84, "Sr–F": 2.45}, "neighbours": {"Sr": "8 F at 2.45 to 2.71 Å", "H": "2 F at 1.09 and 1.18 Å (175° apart)", "Br": "4 F (2 at 1.84 and 2 at 1.87 Å) [BrF₄ square]", "F1": "1 Br at 1.84 Å", "F2": "1 H at 1.18 Å and 1 Sr at 2.45 Å", "F3": "1 Br at 1.87 Å and 1 Sr at 2.71 Å", "F4": "1 H at 1.09 Å and 2 Sr at 2.48 and 2.61 Å (Sr–F–Sr 117°)"}, "lowest_mixture_of_other_formulas": [{"formula": "Sr(HF2)2", "space_group": "Fddd", "share_of_atoms": 0.583, "formation_energy_eV_per_atom": -2.805, "structure_is_by_analogy": true}, {"formula": "BrF5", "space_group": "P-1", "share_of_atoms": 0.25, "formation_energy_eV_per_atom": -0.994, "structure_is_by_analogy": true}, {"formula": "BrF3", "space_group": "Cmc2_1", "share_of_atoms": 0.167, "formation_energy_eV_per_atom": -0.918, "structure_is_from": "the Materials Project"}], "energy_above_that_mixture_meV_per_atom": 95}, "notes_on_the_results": {"notes": ["DFT reaches this structure both by itself and after a learned potential has taken the relaxation's first steps. No distortion of lower symmetry was looked for, except any that an order of spins or orbitals brings, so the crystal may be unstable against one.", "Through its 8 F, Sr shares edges with 2 Sr, and corners with 2 Br. Through its 4 F, Br shares corners with 2 Sr.", "The formation energy is relative to fcc Sr (ferromagnetic in r²SCAN, unlike the real metal; the moments lower that metal by about 8 meV per Sr atom), H₂ molecules, solid Br₂ and F₂ molecules.", "Where a spin is spread over several atoms, as here, the gap in r²SCAN was typically about half of HSE06's in our tests."]}, "run_times": {"relaxation_and_ground_state": ["The learned potential PET-MAD, first guess at the structure, which DFT may not use (12 atoms): 10 s on 4 vCPUs (Intel Xeon).", "r²SCAN single point, 3 runs (12 atoms): from 9 s (120 k-points, light settings) to 17 s (60 k-points, spin-polarised) on 4 vCPUs (Intel Xeon), summing to 42 s.", "r²SCAN single point, 20 runs (spin-polarised): from 7 s (12 atoms, 144 k-points, light settings) to 19 s (24 atoms, 96 k-points, light settings) on 16 vCPUs, summing to 3.9 min.", "r²SCAN relaxation, 8 runs (spin-polarised): from 8 s (12 atoms, 64 k-points, 2 steps) to 51 s (12 atoms, 120 k-points, 16 steps) on 16 vCPUs (Intel Xeon), summing to 3.1 min.", "r²SCAN single point with band energies, 2 runs (24 atoms, 147 k-points, spin-polarised): 41 s (bands at 68 k-points) and 49 s (bands at 141 k-points) on 16 vCPUs (Intel Xeon).", "Together these used 2.3 vCPU-hours."]}}